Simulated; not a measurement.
{"formula": "Sc11Ru4", "space_group": "Fm-3m", "property": "relaxed structure and formation energy", "method": {"name": "r²SCAN", "program": "dft", "known_error": "On alloys and other crystals with few anions or none in our tests, it missed measured formation enthalpies by 0.05 eV per atom and volumes by 1.5% on average. Its competing phases and elements may have used one too. Put on one zero, their energies agreed within 0.13 meV per atom in nine of ten, but about one magnetic run in fifty ended in another state."}, "notes": ["A learned potential took the relaxation's first steps, and DFT finished it. No distortion of lower symmetry was looked for, except any that an order of spins or orbitals brings, so the crystal may be unstable against one.", "The hull is built from a list of measured and predicted phases of these elements, in the same method. Most of those were relaxed by a learned potential and then loosely by DFT, which in a few left the potential's cell as it was.", "In our tests the cohesive energies of 22 transition metals missed by 0.4 eV per atom on average, and a compound carries its elements' errors in proportion.", "The states at the Fermi level are averaged over about 0.1 eV.", "A label such as Sc1 counts that element's sites, in the structure's order.", "The formation energy is relative to hcp Sc (ferromagnetic in r²SCAN, unlike the real metal; the moments lower it by about 40 meV per atom) and hcp Ru.", "Our list of phases has no other structure of this formula, so none was compared."], "structure": {"cell": {"a": 13.336}, "sites": [["Sc", "24e", 0.1974, 0, 0], ["Sc", "32f", 0.156, 0.156, 0.156], ["Sc", "32f", 0.3835, 0.3835, 0.3835], ["Ru", "4a", 0, 0, 0], ["Ru", "4b", 0.5, 0.5, 0.5], ["Ru", "24d", 0, 0.25, 0.25]], "relaxed_in": "r²SCAN", "before_relaxation": {"source": "a calculated one from the Materials Project", "space_group": "Fm-3m", "cell": {"a": 13.358}, "sites": [["Sc", "24e", 0.1976, 0, 0], ["Sc", "32f", 0.156, 0.156, 0.156], ["Sc", "32f", 0.3836, 0.3836, 0.3836], ["Ru", "4a", 0, 0, 0], ["Ru", "4b", 0.5, 0.5, 0.5], ["Ru", "24d", 0, 0.25, 0.25]]}}, "values": {"formation_energy_eV_per_atom": -0.411, "energy_above_hull_meV_per_atom": 0, "cohesive_energy_eV_per_atom": 5.04, "band_gap_eV": 0.0, "states_at_fermi_level_per_eV_per_atom": 0.45, "unenhanced_sommerfeld_coefficient_mJ_per_K2_per_mol_of_atoms": 1.07, "density_g_per_cm3": 5.03, "volume_Å3_per_atom": 19.76, "magnetic_order": "none", "dimensions_of_bonding": 3, "is_polar": false, "nearest_neighbours_Å": {"Sc–Ru": 2.63}, "neighbours": {"Sc1": "5 Ru (1 at 2.63 and 4 at 3.41 Å) and 8 Sc (4 at 2.99 and 4 at 3.31 Å)", "Sc2": "3 Ru at 2.73 Å and 9 Sc (3 at 2.99, 3 at 3.12 and 3 at 3.54 Å)", "Sc3": "4 Ru (1 at 2.69 and 3 at 2.96 Å) and 9 Sc (3 at 3.11, 3 at 3.12 and 3 at 3.31 Å)", "Ru1": "6 Sc at 2.63 Å [octahedron]", "Ru2": "8 Sc at 2.69 Å [cube]", "Ru3": "12 Sc (4 at 2.73, 4 at 2.96 and 4 at 3.41 Å) [distorted icosahedron]"}, "lowest_mixture_of_other_formulas": [{"formula": "Sc2Ru", "space_group": "I4/mmm", "share_of_atoms": 0.8, "formation_energy_eV_per_atom": -0.506, "structure_is_from": "OQMD"}, {"formula": "Sc", "share_of_atoms": 0.2}], "energy_above_that_mixture_meV_per_atom": -6}, "notes_on_the_results": {"notes": ["The relaxed crystal is itself among the listed phases, one from the Materials Project, and the Materials Project or the COD lists a sample in its space group.", "No lower state came from starting with parallel spins."]}, "run_times": {"relaxation_and_ground_state": ["The learned potential PET-MAD, first guess at the structure, which DFT may not use (30 atoms): 15 s on 4 vCPUs (AMD EPYC).", "r²SCAN single point, 2 runs (30 atoms): 19 s (4×4×4 k-mesh, light settings) and 22 s (16 k-points, spin-polarised) on 4 vCPUs (AMD EPYC).", "r²SCAN single point, 3 runs (30 atoms): from 14 s (4×4×4 k-mesh, spin-polarised, light settings) to 16 s (6×6×6 k-mesh) on 16 vCPUs (AMD EPYC), summing to 45 s.", "r²SCAN relaxation (30 atoms, 4×4×4 k-mesh, 5 steps): 28 s on 16 vCPUs (AMD EPYC).", "r²SCAN single point with band energies (30 atoms, 5×5×5 k-mesh, bands at 32 k-points): 23 s on 16 vCPUs (AMD EPYC).", "Together these used 29 vCPU-minutes."]}}